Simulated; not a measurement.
{"material": "amorphous SiO₂/largely crystalline HfO₂ with an oxide layer of 50% Ge and 50% Ho", "family": "dipole layers between amorphous silica and largely crystalline hafnia", "design": {"dopant": "Ho", "codopant": "Ge", "share": 50}, "added_cations_1e14_per_cm2": {"Ge": 3.63, "Ho": 3.63}, "method": "Learned potentials made this structure. NEP89 quenched the two films, and PET-MAD relaxed them, and then, with every mass set to 25 u, melted the middle of the stack at 5000 K, held it at 3200 K for 4.5 ps, cooled it to 1400 K in 9 ps and then to 100 K, and relaxed it. r²SCAN in our DFT code at 500 eV (PAW, Γ point, dipole correction) then relaxed it for up to 12 steps, towards 0.12 eV/Å. Atoms tagged 0 stayed where the potentials put them, and those tagged 2 moved as one body. The undoped stacks' and crystalline oxides' values were calculated beforehand in our DFT code, with the same PAW files. A threshold shift is the vacuum step of a blank, which is the same stack with a layer of HfO₂, less this stack's. The learned potential is poor for open 4f shells, so it melted Y in place of Ho, and only the DFT relaxation tells the two apart. There Ho is trivalent, with its 4f electrons held in the core, so their levels are left out of the gap.", "check_against_measurements": "This method missed its check: for six elements, differences between mean shifts were 0.32 V off, where 0.25 was allowed and predicting no change gives 0.44. That supports a large change's direction, and not its size. The other quantities are unchecked. No measured shift was compared for Ge. No measured shift was compared for Ho.", "limits": "There is no silicon channel, gate metal or fixed charge, and the layer was put at the interface by hand. The potentials have no explicit long-range electrostatics. PET-MAD's energies favour large dipoles more than r²SCAN's do, so it probably exaggerates differences between layers. The slab's free faces can set its gap. The melt's height is fixed by an assumed volume for each oxide, which the added thickness mostly repeats.", "note": "This is one small glass. Its step scatters from glass to glass by 0.6 to 1.2 V, depending on the layer, so only the mean of many is a prediction. A state's shares are as our DFT code divides it among the atoms, and another division would give other shares.", "caution": "Some of these results are doubtful; see the notes after them.", "zero_of_the_shifts": "The blank only adds HfO₂ to HfO₂, which should shift nothing, yet its vacuum step lies 0.26 ± 0.05 V from that of the stack with no layer, for an unknown cause. So the zero of these shifts is unsure by about that much, and those from the blank were mostly more negative than the measured ones. This layer's mean shift is negative from the blank and positive from the stack with no layer, so the calculation doesn't show which way it moves a threshold.", "threshold_shift_of_all_cells_V": {"mean": -0.225, "standard_error": 0.069, "cells": 126, "mean_from_the_stack_with_no_layer": 0.033}, "r2SCAN": {"vacuum_step_hafnia_less_silica_eV": -1.674, "slab_gap_eV": 3.89, "highest_filled_state_shares": {"Si": 0.0, "O": 0.94, "Hf": 0.04, "Ho": 0.01, "Ge": 0.0}, "lowest_empty_state_shares": {"Si": 0.0, "O": 0.48, "Hf": 0.39, "Ho": 0.01, "Ge": 0.12}, "threshold_shift_V": 0.074, "largest_force_left_eV_per_angstrom": 0.844, "dopants": {"Ge": {"effective_coordination_number": 4.16, "oxygen_bond_angstrom": 1.773, "share_of_its_oxygens_on_Si": 0.19, "share_of_its_oxygens_on_Hf": 0.69}, "Ho": {"effective_coordination_number": 5.41, "oxygen_bond_angstrom": 2.258, "share_of_its_oxygens_on_Si": 0.42, "share_of_its_oxygens_on_Hf": 0.47}}, "Si_O_Si_bridges": 44, "oxygens_on_one_Si": 8, "O_O_bonds": 0}, "structure_from_the_learned_potentials": {"cell_angstrom": [10.5, 10.5, 29.0], "elements": "Si Si Si Si O Si O O O O O O O O Si O Si O O O O Si Si O Si O Si Si O Si O Si O O Si O O Si Si O Si O O O Si O Si O O O O O O O O Si O O O Si O O O O O O Si O O O Si O O O O Hf Hf Hf O O Hf O Hf O Hf O O Hf O O Hf Hf O O Hf Hf O O Hf Hf O O O O Hf O O Hf O Hf O O Hf O O O O O O O Hf O O O O Hf Hf O O O O O Hf Hf O O O O O O O O Hf Hf O O O Ho Ge Ho O Ge O O Ge O O O Ho Ge Ho O O O O O", "tags": "1011010101001010100110011001000000101001000111001101111100101101010111101222222221111221111221211111112211122121212122121112112122111222121222221111111111111111111111", "positions_angstrom": [[6.189, 9.302, 11.424], [0.029, 0.477, 6.186], [3.496, 2.306, 11.67], [1.387, 1.115, 9.842], [0.359, 4.674, 5.547], [9.404, 2.536, 10.901], [9.82, 3.483, 7.569], [9.024, 1.12, 11.545], [0.684, 6.24, 7.756], [7.034, 10.288, 12.478], [0.181, 1.954, 5.534], [3.672, 9.9, 7.838], [9.883, 7.426, 10.12], [10.15, 7.222, 5.558], [4.287, 4.107, 9.461], [7.643, 7.976, 5.636], [10.302, 6.131, 9.168], [6.54, 6.491, 7.434], [8.519, 3.264, 5.266], [5.58, 10.106, 10.114], [1.537, 1.702, 14.851], [5.299, 6.483, 8.446], [2.772, 0.63, 7.237], [1.277, 5.509, 12.613], [8.699, 10.488, 12.644], [7.267, 3.893, 7.488], [9.726, 9.904, 8.707], [1.774, 4.827, 11.226], [4.418, 3.445, 7.937], [9.18, 8.419, 6.062], [9.658, 9.838, 5.386], [4.358, 3.107, 6.367], [4.987, 6.878, 5.355], [2.139, 1.494, 8.465], [8.53, 3.696, 13.468], [1.559, 10.446, 6.394], [7.223, 8.055, 11.094], [0.732, 6.16, 6.126], [6.57, 6.749, 5.845], [5.086, 7.946, 9.051], [3.713, 6.039, 6.018], [9.44, 8.628, 7.681], [3.912, 6.239, 7.622], [4.492, 2.897, 10.507], [4.339, 9.358, 9.28], [2.424, 7.758, 12.415], [8.556, 4.02, 8.443], [9.779, 0.637, 7.63], [2.326, 3.451, 12.072], [7.405, 2.605, 13.63], [2.232, 6.563, 5.625], [0.345, 2.3, 10.21], [5.444, 5.27, 9.499], [9.384, 9.045, 12.174], [8.397, 3.09, 9.755], [8.783, 8.416, 10.778], [7.074, 5.351, 5.195], [8.817, 5.601, 8.766], [9.418, 3.617, 12.103], [9.993, 3.36, 5.958], [0.526, 5.099, 10.18], [2.545, 1.18, 10.955], [3.708, 4.437, 5.67], [0.585, 10.193, 9.596], [3.584, 1.677, 6.278], [7.967, 5.239, 13.573], [7.146, 3.866, 5.864], [2.973, 4.9, 10.079], [3.172, 9.21, 10.392], [8.551, 9.685, 9.763], [3.31, 8.985, 12.025], [5.812, 2.971, 5.633], [0.77, 5.676, 20.061], [0.68, 6.627, 23.752], [7.684, 6.626, 23.745], [4.183, 0.008, 22.274], [5.933, 2.672, 23.375], [7.683, 0.01, 22.276], [5.933, 4.143, 21.982], [9.435, 6.671, 21.789], [9.432, 2.672, 23.382], [4.106, 5.473, 20.205], [3.893, 2.206, 16.848], [5.182, 2.308, 18.456], [3.974, 9.398, 18.232], [5.934, 6.67, 21.789], [9.434, 4.143, 21.991], [6.823, 3.376, 17.601], [2.6, 6.21, 15.019], [10.432, 5.943, 15.174], [3.949, 5.807, 16.296], [7.684, 5.257, 22.272], [7.679, 3.82, 23.802], [7.403, 7.478, 18.595], [0.683, 5.259, 22.278], [5.901, 6.351, 19.517], [2.756, 3.115, 18.536], [7.608, 5.435, 20.178], [1.136, 4.333, 18.462], [2.323, 1.554, 19.678], [5.45, 5.62, 15.032], [0.573, 3.677, 16.64], [2.43, 1.423, 21.792], [2.432, 9.396, 21.991], [9.188, 1.6, 19.304], [0.79, 0.164, 20.105], [2.792, 0.602, 17.944], [0.681, 0.01, 22.278], [5.935, 1.42, 21.792], [6.68, 8.667, 16.784], [2.429, 6.674, 21.794], [7.424, 2.628, 19.503], [4.183, 5.258, 22.273], [7.889, 4.711, 16.254], [4.185, 6.624, 23.748], [2.531, 5.824, 17.986], [9.432, 9.394, 21.986], [4.184, 3.817, 23.8], [4.075, 0.31, 20.136], [5.934, 9.392, 21.985], [6.054, 1.029, 19.71], [7.872, 0.193, 20.102], [9.97, 8.296, 19.268], [0.682, 1.377, 23.753], [9.772, 5.381, 17.963], [9.146, 6.564, 19.471], [2.433, 2.672, 23.378], [4.387, 7.91, 19.558], [7.681, 9.068, 23.802], [0.68, 9.07, 23.803], [8.671, 2.312, 17.417], [10.149, 0.207, 17.805], [2.648, 6.801, 19.731], [2.432, 7.922, 23.379], [4.184, 9.067, 23.802], [0.683, 3.82, 23.805], [1.456, 9.366, 15.227], [7.683, 1.377, 23.751], [3.33, 3.881, 15.954], [4.182, 1.375, 23.747], [2.433, 4.144, 21.989], [9.432, 1.423, 21.795], [5.933, 7.92, 23.375], [9.432, 7.921, 23.375], [5.792, 2.567, 16.104], [9.681, 3.461, 14.668], [7.558, 7.406, 15.517], [1.107, 7.45, 14.007], [7.141, 5.828, 14.988], [5.941, 1.186, 14.26], [6.812, 10.18, 15.687], [0.524, 9.521, 18.754], [4.335, 1.937, 12.953], [5.696, 5.132, 17.93], [9.696, 4.764, 16.173], [4.933, 8.774, 12.285], [2.885, 10.222, 13.005], [2.038, 8.601, 18.671], [1.632, 4.12, 14.374], [2.432, 0.175, 14.626], [10.001, 1.362, 15.749], [0.442, 2.696, 19.546], [9.18, 0.335, 14.106], [4.72, 8.025, 16.862], [3.934, 0.615, 15.525], [5.856, 10.052, 18.289]]}, "structure_after_r2SCAN": {"cell_angstrom": [10.5, 10.5, 29.0], "elements": "Si Si Si Si O Si O O O O O O O O Si O Si O O O O Si Si O Si O Si Si O Si O Si O O Si O O Si Si O Si O O O Si O Si O O O O O O O O Si O O O Si O O O O O O Si O O O Si O O O O Hf Hf Hf O O Hf O Hf O Hf O O Hf O O Hf Hf O O Hf Hf O O Hf Hf O O O O Hf O O Hf O Hf O O Hf O O O O O O O Hf O O O O Hf Hf O O O O O Hf Hf O O O O O O O O Hf Hf O O O Ho Ge Ho O Ge O O Ge O O O Ho Ge Ho O O O O O", "tags": "1011010101001010100110011001000000101001000111001101111100101101010111101222222221111221111221211111112211122121212122121112112122111222121222221111111111111111111111", "positions_angstrom": [[6.237, 9.126, 11.301], [0.029, 0.477, 6.186], [3.299, 2.401, 11.685], [1.357, 1.086, 9.824], [0.359, 4.674, 5.547], [9.344, 2.455, 10.798], [9.82, 3.483, 7.569], [9.004, 1.037, 11.462], [0.684, 6.24, 7.756], [7.007, 10.138, 12.38], [0.181, 1.954, 5.534], [3.672, 9.9, 7.838], [9.977, 7.404, 10.105], [10.15, 7.222, 5.558], [4.248, 4.126, 9.438], [7.643, 7.976, 5.636], [10.298, 6.116, 9.122], [6.54, 6.491, 7.434], [8.519, 3.264, 5.266], [5.666, 10.064, 10.059], [1.687, 1.696, 14.839], [5.299, 6.483, 8.446], [2.772, 0.63, 7.237], [1.192, 5.713, 12.358], [8.647, 10.438, 12.582], [7.267, 3.893, 7.488], [9.726, 9.904, 8.707], [1.702, 4.895, 11.072], [4.418, 3.445, 7.937], [9.18, 8.419, 6.062], [9.658, 9.838, 5.386], [4.358, 3.107, 6.367], [4.987, 6.878, 5.355], [2.139, 1.494, 8.465], [8.241, 3.612, 13.16], [1.559, 10.446, 6.394], [7.299, 7.908, 10.982], [0.732, 6.16, 6.126], [6.57, 6.749, 5.845], [5.067, 7.933, 9.056], [3.713, 6.039, 6.018], [9.44, 8.628, 7.681], [3.912, 6.239, 7.622], [4.308, 2.901, 10.494], [4.382, 9.377, 9.241], [2.198, 8.06, 12.316], [8.556, 4.02, 8.443], [9.779, 0.637, 7.63], [2.1, 3.535, 11.952], [7.158, 2.468, 13.166], [2.232, 6.563, 5.625], [0.267, 2.246, 10.083], [5.431, 5.262, 9.502], [9.386, 8.976, 12.164], [8.316, 3.029, 9.69], [8.839, 8.353, 10.736], [7.074, 5.351, 5.195], [8.817, 5.601, 8.766], [9.357, 3.569, 11.964], [9.993, 3.36, 5.958], [0.464, 4.976, 10.03], [2.381, 1.172, 11.078], [3.708, 4.437, 5.67], [0.599, 10.145, 9.574], [3.584, 1.677, 6.278], [7.64, 5.138, 13.175], [7.146, 3.866, 5.864], [2.947, 4.984, 10.0], [3.22, 9.345, 10.353], [8.568, 9.645, 9.767], [3.411, 8.983, 11.948], [5.812, 2.971, 5.633], [0.388, 5.717, 19.618], [0.294, 6.673, 23.276], [7.297, 6.672, 23.269], [3.797, 0.054, 21.799], [5.546, 2.718, 22.899], [7.296, 0.055, 21.8], [5.546, 4.189, 21.506], [9.048, 6.717, 21.314], [9.045, 2.718, 22.906], [3.748, 5.558, 19.746], [3.462, 2.29, 16.397], [4.802, 2.328, 17.984], [3.593, 9.528, 17.509], [5.547, 6.716, 21.313], [9.047, 4.189, 21.515], [6.462, 3.403, 17.153], [2.245, 6.356, 14.727], [10.125, 5.877, 14.748], [3.692, 5.958, 15.904], [7.297, 5.303, 21.796], [7.292, 3.866, 23.326], [7.088, 7.514, 18.118], [0.297, 5.305, 21.802], [5.529, 6.42, 19.044], [2.439, 3.184, 18.12], [7.24, 5.487, 19.704], [0.824, 4.399, 18.053], [1.945, 1.608, 19.232], [5.105, 5.667, 14.544], [0.322, 3.707, 16.23], [2.043, 1.469, 21.316], [2.045, 9.442, 21.515], [8.81, 1.65, 18.896], [0.399, 0.204, 19.667], [2.26, 0.686, 17.507], [0.294, 0.056, 21.802], [5.548, 1.466, 21.316], [6.417, 8.663, 16.366], [2.042, 6.72, 21.318], [7.033, 2.644, 19.044], [3.796, 5.304, 21.798], [7.515, 4.778, 15.854], [3.798, 6.67, 23.272], [2.186, 5.898, 17.564], [9.045, 9.44, 21.51], [3.797, 3.863, 23.324], [3.686, 0.389, 19.672], [5.547, 9.438, 21.509], [5.65, 1.032, 19.223], [7.487, 0.224, 19.645], [9.682, 8.286, 18.795], [0.296, 1.423, 23.277], [9.438, 5.38, 17.52], [8.815, 6.577, 19.028], [2.046, 2.717, 22.902], [4.039, 7.941, 18.9], [7.295, 9.114, 23.327], [0.293, 9.115, 23.327], [8.388, 2.428, 17.005], [9.742, 0.235, 17.405], [2.319, 6.923, 19.25], [2.045, 7.968, 22.903], [3.797, 9.112, 23.326], [0.296, 3.866, 23.329], [1.275, 9.385, 14.85], [7.296, 1.423, 23.276], [3.058, 4.037, 15.578], [3.795, 1.421, 23.271], [2.046, 4.19, 21.513], [9.046, 1.469, 21.32], [5.546, 7.966, 22.899], [9.045, 7.967, 22.9], [5.43, 2.581, 15.664], [9.28, 3.392, 14.443], [7.229, 7.431, 15.006], [0.73, 7.548, 13.688], [6.798, 5.837, 14.532], [5.732, 1.132, 13.998], [6.703, 10.234, 15.399], [0.181, 9.571, 18.309], [4.052, 2.206, 13.052], [5.327, 5.184, 17.472], [9.339, 4.73, 15.78], [4.978, 8.429, 12.032], [3.538, 10.212, 13.089], [1.713, 8.7, 18.167], [1.398, 4.353, 14.131], [2.436, 0.099, 14.46], [9.953, 1.488, 15.558], [0.085, 2.745, 19.09], [9.152, 0.342, 14.011], [4.437, 8.035, 16.286], [3.822, 0.287, 15.626], [5.466, 10.034, 17.848]]}, "notes_on_the_results": {"known_limit": "Where our DFT code holds a lanthanide's 4f shell in the core, it uses pslibrary's PAW files with an added f projector. That projector was set by agreement with VASP, so a repeat in VASP isn't wholly independent. "}, "run_times": ["melt and quench of 2 cells with the learned potential PET-MAD, 64 runs (166 atoms): 2,345 to 5,804 s each on 4 vCPUs (AMD EPYC, Intel Xeon).", "r²SCAN relaxation in our DFT code, 127 runs (166 atoms): 104 to 1,293 s each on 16 vCPUs (AMD EPYC, Intel Xeon).", "HSE06 single point in our DFT code, 4 runs (166 atoms): 643 to 992 s each on 16 vCPUs (AMD EPYC)."]}